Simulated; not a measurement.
{"formula": "Ni3VO4(AsO4)", "space_group": "C2/m", "property": "effective masses", "method": {"name": "r²SCAN+U without spin–orbit coupling or phonons, as the bare bands' conductivity masses, averaged over each edge's carriers at 300 K", "program": "The DFT code and BoltzTraP2 26.3.1"}, "notes": ["A carrier's mass is the harmonic mean over directions.", "The distance to the next band is the least at one k-point, among the states within 0.1 eV of the edge.", "The masses are averaged over magnetic domains.", "The moments are held in their order, which a real crystal may have lost at 300 K. Another order, even of nearly the same energy, can halve or double a heavy mass.", "Values are capped at 50 mₑ. A heavier mass is only rough, and the interpolation's noise can make it far too light.", "These masses can depend strongly on the U, and with the same U two codes differed by a quarter in one of our tests. Real carriers in such a crystal may hop as small polarons, which are left out.", "The remaining notes are on the crystal's structure and ground state.", "In our tests on oxides of divalent Mn or Ni, the gap in r²SCAN with a U was mostly too narrow, by up to 1.8 eV.", "r²SCAN+U can choose the wrong magnetic order, or give one to a crystal that really has none."], "caution": "Some of these results are doubtful; see the notes after them.", "structure": {"cell": {"a": 11.34, "b": 5.923, "c": 8.205, "beta": 89.98}, "sites": [["Ni", "2a", 0, 0, 0], ["Ni", "2d", 0, 0.5, 0.5], ["Ni", "8j", 0.1319, 0.2493, 0.7473], ["V", "4i", 0.377, 0, 0.8823], ["As", "4i", 0.1251, 0, 0.383], ["O", "4i", 0.0036, 0, 0.2509], ["O", "4i", 0.247, 0, 0.2647], ["O", "4i", 0.2493, 0, 0.771], ["O", "4i", 0.4987, 0, 0.2536], ["O", "8j", 0.1181, 0.2659, 0.9977], ["O", "8j", 0.1212, 0.2363, 0.4981]], "relaxed_in": "r²SCAN+U (U = 2.4 eV on Ni and 1 eV on V)", "starting_structure": "a calculated one from the Materials Project"}, "values": {"electron_mass_mₑ": 21, "electron_masses_by_direction_mₑ": {"along a": 12, "along b": 21, "along c": "over 50"}, "electron_density_of_states_mass_mₑ": 14, "effective_density_of_conduction_states_at_300_K_per_cm3": 1.3e+21, "distance_to_the_next_conduction_band_of_its_spin_eV": 0.0, "hole_mass_mₑ": 4.6, "hole_masses_by_direction_mₑ": {"along c": 2.6, "along b": 4.1, "along a": 42}, "hole_density_of_states_mass_mₑ": 5.4, "effective_density_of_valence_states_at_300_K_per_cm3": 3.2e+20, "distance_to_the_next_valence_band_of_its_spin_eV": 0.07}, "ground_state": {"method": "r²SCAN+U", "program": "dft", "energy_above_hull_meV_per_atom": 0, "magnetic_order": "antiferromagnetic"}, "notes_on_the_results": {"notes": ["Electrons: 11.7 mₑ along a, 20.8 along b and 100 along c, with a harmonic mean of 20.9. Their density-of-states mass, with all bands and valleys, is 14.1 mₑ. At the edge's own wavevector, the next band of its spin lies 0.07 eV higher. Among the states within 0.1 eV of the edge, that vertical distance falls to zero.", "The magnetic cell is twice as large as the crystal's primitive cell. That folds the bands, so the next band can be the same one, brought from another wavevector."], "on_the_method": {"known_error": "We have no test on magnets or on bands as narrow as its electrons' and holes', whose masses depend strongly on the functional and the U, and whose real carriers often hop as small polarons."}}, "run_times": {"this_property": ["r²SCAN+U single point with band energies, 8 runs (52 atoms, 96 k-points, spin-polarised): from 2.0 min (bands at 52 k-points) to 4.9 min (bands at 160 k-points) on 16 vCPUs (AMD EPYC), summing to 32 min.", "BoltzTraP2, band interpolation and Boltzmann transport (52 atoms, 34 bands, 454 irreducible k-points): 10 s on 4 vCPUs (AMD EPYC).", "Together these used 8.5 vCPU-hours."]}}